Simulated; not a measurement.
{"formula": "PbSe", "space_group": "Fm-3m", "property": "doping limits", "method": {"name": "r²SCAN+rVV10 supercells of the charged native defects, at one k-point, corrected for their size, and set against HSE06's band edges, with the energies of some that come near setting a limit from a larger supercell of 128 atoms", "program": "VASP 6.6.1, with our DFT code for the band edges and the permittivity, and pydefect 0.10.1 for the correction", "known_error": "Where two crystals' limits differed by 0.75 eV or more, the one with the lower value had reached the higher measured carrier density in 26 of 26 p-type pairs, mostly against three oxides, and 36 of 47 n-type ones, and in wide gaps the limits can be too hopeful by 0.7 eV or more."}, "notes": ["A limit is the Fermi level at which the first of these native defects costs nothing, and says nothing of whether a dopant dissolves or is shallow.", "The remaining notes are on the crystal's structure and ground state.", "Without spin–orbit coupling, the gap in r²SCAN+rVV10 of a compound of Pb, Bi or Po can be far wider than the real one, as it is in PbTe and Bi₂Te₃.", "With spin–orbit coupling a gap in r²SCAN+rVV10 is usually too narrow, so it needn't be nearer the real one than the gap without."], "structure": {"cell": {"a": 6.14}, "sites": [["Pb", "4a", 0, 0, 0], ["Se", "4b", 0.5, 0.5, 0.5]], "relaxed_in": "r²SCAN+rVV10", "starting_structure": "a measured one from the Crystallography Open Database"}, "values": {"host_band_gap_eV": 0.72, "p_type_limit_above_valence_band_eV": -0.74, "n_type_limit_below_conduction_band_eV": -0.3, "growth_for_these_limits": "the best for each doping"}, "ground_state": {"method": "r²SCAN+rVV10", "program": "our DFT code", "energy_above_hull_meV_per_atom": 0, "magnetic_order": "none"}, "notes_on_the_results": {"notes": ["The limits are from vacancies of Pb and Se; interstitial Pb and Se; the antisites Se on Pb and Pb on Se. Net charges are in brackets, with any spin. With its electrons paired, each is taken at its usual charges. Unpaired electrons are tried where one of those states has a level for them. A listed state needn't be the defect's stable one anywhere in the gap, and at a high charge may include carriers that the host traps beside it. The supercell has 54 atoms, and its images lie 13.0 Å apart. There, at one mean-value k-point, away from Γ, VASP relaxed 14 defect structures with PBEsol, and then, with r²SCAN+rVV10, each defect's best at each charge that it held. A relaxation stops, often at its first step in the second functional, once it is predicted to gain under 4 meV more in the first or 8 meV in the second, and that gain is counted. One that runs out of steps may have up to 50 meV left. The size correction (after Kumagai and Oba) uses a static permittivity of over 200.", "Aligned by the mean electrostatic potential, HSE06's valence-band top lies 0.11 eV below r²SCAN+rVV10's, and its conduction-band bottom 0.04 eV above r²SCAN+rVV10's, whose gap is 0.57 eV with the supercell's settings. Spin–orbit coupling is left out, and may narrow that gap by up to about 1 eV. The chemical potentials are bounded by the crystal's competing phases, calculated in our DFT code with r²SCAN+rVV10 at 0 K. Any lower form of its own formula is ignored.", "With r²SCAN+rVV10, VASP also relaxed the defects that come within 0.2 eV of setting a limit in a larger supercell, of 128 atoms whose images lie 17.4 Å apart, and corrected them likewise. That changed their energies by −0.12 eV for the Se vacancy (2+), +0.37 eV for Se on Pb (2+) and +0.09 eV for the Pb vacancy (2−). The results include those changes, while the structures and the other defects' energies are the first cell's. The first cell alone gave a p-type limit of −0.72 eV and an n-type limit of −0.26 eV. In our tests, doubling the cell once more moved such defects' pinning levels by 0.03 eV on average, either way, and by 0.16 at most.", "p-type limit: −0.74 eV, counted from the valence-band top into the gap, and so inside the band. Only with the Fermi level there would the Se vacancy (2+) cost nothing. This is in the growth that favours p-type doping most, with chemical potentials, counted from the elements at 0 K, of −1.34 eV for Pb and 0.00 eV for Se, in equilibrium with elemental Se.", "In that growth, with the Fermi level at the valence-band top, the formation energies, in the order in which the donors would pin it, are 1.47 eV for the Se vacancy (2+), 1.51 eV for Se on Pb (2+), 1.15 eV for Se on Pb (+, spin 1/2), 2.53 eV for interstitial Pb (2+) and 3.41 eV for interstitial Pb (+, spin 1/2). Where a defect costs more at a greater charge, by these energies it never takes that charge with the Fermi level in the gap. Around the Se vacancy (2+), its 6 nearest Pb (at first 3.07 Å away) move about 0.15 Å outwards.", "n-type limit: −0.30 eV, counted from the conduction-band bottom into the gap, and so inside the band. Only with the Fermi level there would the Pb vacancy (2−) cost nothing. By HSE06's edges that is too near the edge to tell whether n-type doping is hindered. This is in the growth that favours n-type doping most, with chemical potentials, counted from the elements at 0 K, of 0.00 eV for Pb and −1.34 eV for Se, in equilibrium with elemental Pb.", "In that growth, with the Fermi level at the conduction-band bottom, the formation energies, in the order in which the acceptors would pin it, are 0.60 eV for the Pb vacancy (2−), 1.27 eV for Pb on Se (2−), 1.50 eV for Pb on Se (−, spin 1/2) and 3.42 eV for interstitial Se (2−). Around the Pb vacancy (2−), its 6 nearest Se (at first 3.07 Å away) move about 0.05 Å outwards.", "Interstitial Pb (4+) and interstitial Pb (3+) are left out, since each doesn't hold that charge here, and takes electrons from the valence band or from distant atoms. The Se vacancy (2−), the Se vacancy (−) and interstitial Se (−) are left out, since each doesn't hold that charge here, and gives electrons to the conduction band or to distant atoms. Whether a defect holds a charge was tested only in PBEsol or r²SCAN, so a state that is left out might be held with the Fermi level between r²SCAN's band edge and HSE06's. The p-type limit lies beyond r²SCAN's own band edge, so such a state could pin the Fermi level sooner. A hole or an electron in a wide orbital that is made of a band's own states is taken to move with that band's edge from r²SCAN to HSE06. The formation energies above include that change, which is 0.04 eV for interstitial Pb (+, spin 1/2), 0.22 eV for Se on Pb (2+) and 0.11 eV for Se on Pb (+, spin 1/2). Far inside a band, a charge state that wasn't calculated can form first. So may one that the defect doesn't hold at the band's edge. Such a limit can therefore be too hopeful, by up to about 1 eV.", "The remaining notes are on the crystal's structure and ground state.", "An estimate puts this formula's other structure higher. It rests on a stored DFT result in our DFT code's r²SCAN+rVV10."]}, "run_times": {"this_property": ["Our DFT code, r²SCAN single point, 2 runs (2 atoms): 3 s (6×6×6 k-mesh) and 5 s (9×9×9 k-mesh) on 4 vCPUs.", "Our DFT code, r²SCAN single point with band energies, 3 runs (2 atoms, 7×7×7 k-mesh): from 3 s (bands at 3 k-points) to 5 s (bands at 4 k-points) on 4 vCPUs, summing to 13 s.", "Our DFT code, HSE06 single point (2 atoms, 6×6×6 k-mesh): 5 s on 16 vCPUs (AMD EPYC).", "Our DFT code, r²SCAN DFPT Γ-point phonons, permittivity and Born charges with their ground state (2 atoms, 9×9×9 k-mesh, 9×9×9 k-mesh for the density and further k-points of its own for the field's response): 30 s on 4 vCPUs (Intel Xeon).", "Our DFT code, r²SCAN DFPT Γ-point phonons with their ground state (2 atoms, 14×14×14 k-mesh): 6 s on 16 vCPUs (AMD EPYC).", "pydefect, finite-size charge corrections, 26 runs: 1 to 3 s each on 4 vCPUs, summing to 49 s.", "Its runs, timed or not, include those on the perfect crystal, and any on an element, but not those behind its hull of competing phases."]}}